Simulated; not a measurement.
{"material": "amorphous Ni₆₅Ta₃₀B₅", "nominal_atomic_percent": {"B": 5.0, "Ni": 65.0, "Ta": 30.0}, "how_its_cells_were_made": "The learned potential PET-MAD-S 1.6 cooled 6 melts of about 100 atoms (starting temperature 4300 to 4400 K) at 120 K/ps, with its pressure corrected to DFT's, to 45% of their starting temperature, and then to 300 K in a few ps. VASP, in r²SCAN at one k-point, without spin, then relaxed each glass's atoms and volume at 0 K. So fast a quench leaves more disorder than a real glass has, and the composition may really crystallise or unmix.", "cell": "Number 2 of 6. One cell's values scatter about the glass's.", "atoms_in_the_cell": {"B": 5, "Ni": 67, "Ta": 31}, "structure": {"method": "A learned potential's quench, relaxed in r²SCAN by VASP.", "cubic_cell_side_angstrom": 10.893, "positions_angstrom": {"B": [[8.1, 1.53, 7.12], [5.73, 5.31, 2.65], [9.49, 4.32, 8.74], [7.86, 5.13, 0.87], [3.49, 2.01, 3.19]], "Ni": [[0.15, 6.46, 5.73], [5.24, 9.39, 8.11], [3.35, 7.29, 0.63], [0.43, 3.89, 5.47], [3.8, 0.67, 1.45], [0.05, 4.02, 10.07], [1.66, 1.49, 2.55], [7.47, 10.66, 3.42], [1.32, 7.27, 2.09], [8.32, 6.91, 5.12], [9.3, 7.62, 7.42], [5.17, 4.38, 6.03], [8.36, 1.44, 1.86], [4.4, 2.23, 5.08], [3.64, 5.8, 2.48], [3.16, 3.31, 7.06], [5.67, 10.88, 5.19], [5.18, 2.44, 7.9], [6.21, 3.69, 10.14], [3.68, 9.46, 0.02], [6.78, 10.04, 9.94], [0.28, 3.57, 1.48], [1.99, 1.18, 8.06], [9.81, 10.47, 2.89], [0.61, 0.16, 4.3], [5.61, 9.12, 3.8], [8.2, 0.28, 5.58], [2.93, 4.36, 4.8], [7.68, 5.98, 2.69], [10.6, 1.24, 1.11], [4.75, 3.86, 3.46], [9.03, 4.02, 2.38], [2.22, 4.82, 8.92], [1.52, 7.99, 6.77], [10.16, 8.49, 1.57], [1.98, 10.76, 10.19], [2.83, 7.3, 8.96], [3.66, 3.04, 9.5], [4.09, 5.35, 10.28], [9.31, 2.33, 8.42], [6.95, 6.09, 6.87], [4.99, 7.15, 7.46], [8.76, 0.69, 10.44], [6.76, 3.58, 1.94], [2.57, 6.74, 4.47], [5.63, 7.36, 2.15], [10.6, 10.13, 10.77], [5.98, 5.61, 0.67], [7.21, 8.09, 8.52], [6.63, 2.21, 5.9], [9.52, 4.97, 4.53], [7.96, 2.18, 3.98], [7.51, 7.58, 0.62], [0.98, 7.92, 10.6], [5.04, 4.93, 8.28], [7.09, 1.65, 9.18], [2.97, 9.66, 8.32], [10.12, 7.1, 3.51], [8.28, 9.94, 1.07], [1.8, 10.35, 6.21], [6.46, 0.3, 7.42], [9.12, 2.96, 6.0], [0.04, 1.15, 9.45], [6.26, 1.39, 0.56], [3.35, 0.01, 4.03], [2.5, 3.62, 2.4], [9.32, 5.23, 6.96]], "Ta": [[4.58, 0.68, 9.72], [3.51, 8.49, 2.78], [0.51, 9.58, 8.39], [5.73, 1.42, 3.07], [7.13, 4.36, 4.54], [8.7, 10.38, 8.18], [1.16, 8.71, 4.24], [5.82, 9.8, 1.29], [3.86, 8.73, 5.86], [5.29, 7.63, 10.02], [0.69, 3.32, 7.78], [9.77, 9.14, 5.55], [7.92, 5.82, 9.5], [9.99, 6.01, 0.9], [7.29, 3.77, 7.72], [1.96, 2.03, 5.16], [1.41, 10.11, 1.62], [4.43, 3.35, 0.97], [10.32, 2.27, 3.58], [8.65, 3.15, 10.82], [10.56, 0.91, 6.6], [5.27, 6.58, 4.64], [2.91, 5.88, 6.79], [7.98, 8.36, 3.1], [1.88, 5.36, 0.42], [3.99, 0.55, 6.81], [1.81, 2.21, 10.83], [0.86, 5.17, 3.35], [6.92, 8.82, 6.13], [9.33, 8.25, 10.01], [0.21, 6.3, 8.64]]}}, "density": {"method": "The volume that VASP's r²SCAN gave after the learned potential's quench.", "known_error": "Against 31 measured amorphous metals it was 3% high on average, and its root-mean-square error in a change was 9%.", "g_per_cm3": 12.3}, "resistivity": {"method": "Calculated by the Kubo–Greenwood formula, in r²SCAN without spin, by our plane-wave PAW DFT code, at 500 eV on a shifted 3×3×3 mesh. The formula's delta function is broadened to a half-width of 0.1 eV at 1/e of its height. The conductivity is averaged over the axes. The structure is VASP's relaxed one, with no thermal motion, so the temperature enters only by the Fermi function. Spin–orbit coupling, localisation beyond the cell, and a real sample's impurities, voids and surfaces are left out.", "known_error": "It narrowly missed our bar on 93 measured amorphous metals with under 40% of Mn, Fe and Co. It was about 10% low on average, and the root-mean-square error of the logarithm was 26% (32% among films), against 53% for one constant. By a split made afterwards, the 71 that are based on transition metals give 21% against 28%, with 83% of clearly different pairs in the right order, where our bar is 85%. All ten that measure over 300 µΩ cm came out at 0.4 to 0.7 of that. Only one of the 93 held nitrogen, and none was a boride or phosphide of an early transition metal.", "at_300_k_microohm_cm": 162.0, "at_other_broadenings_microohm_cm": {"0.05 eV": 167.0, "0.2 eV": 160.0, "0.4 eV": 153.0}, "notes_on_the_results": {"cautions": ["Among the checked alloys that were calculated at 100 to 200 µΩ cm, one constant did as well as this method (22%), so a small difference from another such alloy may not be real."]}}, "density_of_states": {"method": "Our sums over the same levels, in r²SCAN without spin, by our plane-wave PAW DFT code, each broadened by exp(−x²/s²) with s = 0.15 eV, and counting both spins.", "known_error": "It wasn't checked against measurements. A measured Sommerfeld coefficient is larger than the bare one, by the electrons' coupling to vibrations and spins.", "at_the_fermi_level_per_ev_and_atom": 0.75}, "run_times": ["r²SCAN ground state and Kubo–Greenwood sums in our DFT code (103 atoms): 301 s on 16 vCPUs (AMD EPYC)."]}